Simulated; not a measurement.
{"formula": "MgV2O6", "space_group": "C2/m", "property": "pair of antisites", "of": {"defect": "Mg and V on each other's sites", "ends_as": "another defect, in which an exchanged atom lies far from the site that it was given", "charge": 0}, "method": {"name": "r²SCAN supercell, relaxed in a fixed cell", "program": "dft", "known_error": "It wasn't checked against measurement; in seven tests a larger cell changed it by up to 0.34 eV, and may change it by more where the two atoms aren't neighbours or leave their sites."}, "notes": ["Two nearby atoms of unlike elements, from among Mg and V, were exchanged in a supercell of 108 atoms that repeats every 10.3 Å, and all atoms were relaxed in the fixed cell.", "Only the neutral defect was calculated, though in a crystal with a gap a charged one may cost less.", "The remaining notes are on the crystal's structure and ground state.", "A real form can lie above another if it is made at high pressure or temperature. DFT can also misrank two forms, as r²SCAN puts rutile above anatase, and hcp Co above bcc.", "In our tests on thirteen oxides of pentavalent V, the gap in r²SCAN was from 13% narrower than the measured one to 30% wider, and more often wider."], "caution": "Some of these results are doubtful; see the notes after them.", "structure": {"cell": {"a": 9.326, "b": 3.44, "c": 6.784, "beta": 111.57}, "sites": [["Mg", "2a", 0, 0, 0], ["V", "4i", 0.1952, 0, 0.6596], ["O", "4i", 0.0417, 0, 0.7267], ["O", "4i", 0.3085, 0, 0.4364], ["O", "4i", 0.3489, 0, 0.8854]], "relaxed_in": "r²SCAN", "starting_structure": "a measured one from the Crystallography Open Database"}, "values": {"energy_to_exchange_two_nearby_atoms_eV": 2.34}, "ground_state": {"method": "r²SCAN", "program": "dft", "energy_above_hull_meV_per_atom": 13, "magnetic_order": "none"}, "notes_on_the_results": {"notes": ["The cheapest pair is Mg–V (3.43 Å), whose exchange takes 2.34 eV.", "The exchanged V ends 1.5 Å from the site that it was given, so the energy is that of what the swap turns into, and not of a plain pair of antisites. The distances that shorten by 0.4 Å or more, to under 3.6 Å, are 1 O–V from 2.03 to 1.62 Å, 1 O–V from 3.61 to 1.69 Å, 1 Mg–V from 3.43 to 2.88 Å, 1 Mg–O from 2.74 to 2.06 Å, 2 O–V from 2.74 to 2.19 Å, 2 Mg–V from 4.97 to 3.58 Å and 11 more, which may include new bonds. Besides, 1 V and 1 Mg move by 0.6 to 1.5 Å.", "The crystal's gap in r²SCAN is 3.00 eV, and the swap leaves 2.0 electrons in it, about 0.4 eV above the valence band, and 2.0 empty states in it, about 2.1 eV above the valence band, and 2.0 empty states in it, about 2.6 eV above the valence band. Further empty levels lie down to about 0.2 eV under the conduction band, and further filled levels lie up to about 0.2 eV above the valence band.", "A learned potential (PET-OMat) gave DFT its first guesses, and found no other low minimum by pushing the atoms around this pair, leaving aside any in which it goes back. Also relaxed: Mg–V (3.40 Å), 0.74 eV higher.", "The remaining notes are on the crystal's structure and ground state.", "The crystal lies 13 meV per atom above another structure of this formula, one built by analogy with a form of NiV₂O₆, in space group C2/c."]}, "run_times": {"this_property": ["The learned potential PET-OMat, relaxations of a supercell with an antisite pair (108 atoms, 2 defect positions): 2.5 min on 16 vCPUs (Intel Xeon).", "r²SCAN relaxation in a fixed cell, 3 runs (108 atoms, 6 k-points): from 6.9 min (12 steps) to 36 min (40 steps) on 16 vCPUs, summing to 51 min.", "r²SCAN single point, 5 runs (108 atoms): from 1.8 min (15 k-points) to 6.4 min (6 k-points, spin-polarised) on 16 vCPUs, summing to 18 min.", "r²SCAN single point, 2 runs (9 atoms): 5 s (180 k-points) and 5 s (72 k-points) on 4 vCPUs (AMD EPYC).", "Together these used 19 vCPU-hours.", "Its runs, timed or not, include those on the perfect crystal."]}}